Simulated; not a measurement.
{"formula": "Sr3LaV2O8", "space_group": "Amm2", "property": "band gap and magnetic moments under pressure", "method": {"name": "r²SCAN+U (U = 1 eV on V), from cells of slightly less and more volume with the shape and atoms relaxed, at 0 K", "program": "dft", "known_error": "In our tests of r²SCAN on nine mostly stiff crystals without moments, the gap's dE/d ln V was on average 1.0 eV from the measured one and its dE/dP 7 meV per GPa, though a soft crystal's error per GPa can be many times that, and those tests say nothing of a magnet's slopes."}, "notes": ["The remaining notes are on the crystal's structure and ground state.", "In our tests on oxides, the gap in r²SCAN with a U missed measured ones by 0.5 eV on average, and was about as often too wide as too narrow.", "r²SCAN+U can choose the wrong magnetic order, or give one to a crystal that really has none."], "caution": "The crystal's structure or ground state is in some doubt; see the notes after the results.", "values": {"gap_slope_with_pressure_meV_per_GPa": -10.3, "gap_slope_with_log_volume_eV": 1.49, "least_direct_gap_slope_with_log_volume_eV": 1.27, "log_moment_slope_with_log_volume": 0.05, "hydrostatic_bulk_modulus_GPa": 144}, "structure": {"cell": {"a": 5.45, "b": 5.446, "c": 12.6}, "sites": [["Sr", "2a", 0, 0, 0.0011], ["Sr", "2a", 0, 0, 0.288], ["Sr", "2b", 0.5, 0, 0.5], ["La", "2b", 0.5, 0, 0.7873], ["V", "2a", 0, 0, 0.6396], ["V", "2b", 0.5, 0, 0.1441], ["O", "2a", 0, 0, 0.4891], ["O", "2a", 0, 0, 0.8035], ["O", "2b", 0.5, 0, 0.3083], ["O", "2b", 0.5, 0, 0.9719], ["O", "8f", 0.2516, 0.2475, 0.6458]], "relaxed_in": "r²SCAN+U (U = 1 eV on V)", "starting_structure": "a guess, made by putting other elements into another crystal's structure, and relaxing or resizing it with learned potentials"}, "ground_state": {"method": "r²SCAN+U", "program": "dft", "energy_above_hull_meV_per_atom": 0, "band_gap_eV": 0.68, "magnetic_order": "antiferromagnetic", "kind_of_order_is_decided_in_this_method": false}, "notes_on_the_results": {"notes": ["With 2% less and more volume (steps of 0.02 in ln V), and the shape and atoms relaxed, in the same magnetic order, the pressure changes by +3.02 and −2.74 GPa, which is a bulk modulus of 144 GPa. Each 1% of volume changes a by 0.34%, b by 0.34% and c by 0.33%.", "The r²SCAN+U gap changes by −32 meV when squeezed and by +27 meV when stretched, so dE/d ln V is 1.49 eV and dE/dP is −10.3 meV per GPa.", "The least direct gap changes by −24 meV when squeezed and by +27 meV when stretched, so its dE/d ln V is 1.27 eV and its dE/dP is −8.8 meV per GPa.", "The integral of the spin density's size, which is 0.23 μB per atom, changes by −0.12% when squeezed and by +0.09% when stretched, so d ln m/d ln V is 0.05.", "The remaining notes are on the crystal's structure and ground state.", "The magnetic order is undecided, since the lowest states are too close to rank with confidence.", "The gap depends on the order: in r²SCAN+U and on the same k-points, another state, with a net moment of 3.0 μB per formula unit, has a gap that is 0.17 eV narrower."]}, "run_times": {"this_property": ["r²SCAN+U relaxation in a fixed cell, 7 runs (28 atoms, 100 k-points, spin-polarised): from 53 s (2 steps) to 3.4 min (6 steps) on 16 vCPUs (AMD EPYC), summing to 14 min.", "r²SCAN+U single point with band energies, 3 runs (28 atoms, 100 k-points, bands at 34 k-points, spin-polarised): 36 to 54 s each on 16 vCPUs (AMD EPYC), summing to 2.4 min.", "Together these used 4.3 vCPU-hours."]}}